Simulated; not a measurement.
{"formula": "YPO4", "space_group": "I4_1/amd", "property": "shifts of the vibrations at Γ with pressure", "method": {"name": "harmonic modes at Γ, from force constants by perturbation theory in r²SCAN, in cells with 2% less and more volume, with the shape and atoms relaxed", "program": "The DFT code, with our own scripts for the modes and their slopes", "known_error": "In our tests on 14 insulators without moments, half of 62 measured slopes, all under 10 cm⁻¹ per GPa, were met within 0.4, and nine in ten within 1.1."}, "notes": ["A Grüneisen parameter is −d ln ν/d ln V, and a slope is that times the frequency over the bulk modulus, both at zero pressure and 0 K.", "In our tests, two codes' Grüneisen parameters differed by up to 0.15 for lines above 170 cm⁻¹, and mostly by up to 0.4 for those from 90 to 150, and none under 90 was compared. For a line near 90 cm⁻¹ that pressure softens fast, they were −5.9 and −4.4.", "Polar modes are taken at their transverse frequencies.", "The remaining notes are on the crystal's structure and ground state.", "The gap in r²SCAN is typically 20 to 30% too narrow, by our tests."], "caution": "The crystal's structure or ground state is in some doubt; see the notes after the results.", "structure": {"origin_choice": 2, "cell": {"a": 6.904, "c": 6.026}, "sites": [["Y", "4a", 0, 0.75, 0.125], ["P", "4b", 0, 0.25, 0.375], ["O", "16h", 0, 0.0754, 0.2157]], "relaxed_in": "r²SCAN", "starting_structure": "a measured one from the Crystallography Open Database"}, "values": {"highest_mode_slope_cm-1_per_GPa": 5.3, "highest_mode_gruneisen_parameter": 0.73, "least_gruneisen_parameter_of_modes_from_50_cm-1": -5.2, "modes": [{"frequency_cm-1": 116, "symmetry": "B1u", "allowed_in": "neither Raman nor infrared", "gruneisen_parameter": -5.2, "slope_cm-1_per_GPa": -4.2, "kinetic_energy_and_motion": "O 100%; turns PO₄ groups"}, {"frequency_cm-1": 154, "symmetry": "Eg", "allowed_in": "Raman", "gruneisen_parameter": -0.5, "slope_cm-1_per_GPa": -0.5, "kinetic_energy_and_motion": "O 52%, Y 30%, P 18%"}, {"frequency_cm-1": 183, "symmetry": "B1g", "allowed_in": "Raman", "gruneisen_parameter": 1.17, "slope_cm-1_per_GPa": 1.5, "kinetic_energy_and_motion": "Y 84%"}, {"frequency_cm-1": 206, "symmetry": "Eg", "allowed_in": "Raman", "gruneisen_parameter": 0.65, "slope_cm-1_per_GPa": 0.9, "kinetic_energy_and_motion": "Y 57%, O 43%"}, {"frequency_cm-1": 221, "symmetry": "Eu", "allowed_in": "infrared", "gruneisen_parameter": 2.21, "slope_cm-1_per_GPa": 3.4, "kinetic_energy_and_motion": "Y 47%, O 41%"}, {"frequency_cm-1": 231, "symmetry": "A2g", "allowed_in": "neither Raman nor infrared", "gruneisen_parameter": -0.3, "slope_cm-1_per_GPa": -0.5, "kinetic_energy_and_motion": "O 100%; turns PO₄ groups"}, {"frequency_cm-1": 294, "symmetry": "Eg", "allowed_in": "Raman", "gruneisen_parameter": 2.79, "slope_cm-1_per_GPa": 5.7, "kinetic_energy_and_motion": "O 69%, P 20%; stretches Y–O"}, {"frequency_cm-1": 299, "symmetry": "A2u", "allowed_in": "infrared", "gruneisen_parameter": 1.25, "slope_cm-1_per_GPa": 2.6, "kinetic_energy_and_motion": "Y 49%, O 45%; stretches Y–O"}, {"frequency_cm-1": 310, "symmetry": "B1g", "allowed_in": "Raman", "gruneisen_parameter": 1.28, "slope_cm-1_per_GPa": 2.7, "kinetic_energy_and_motion": "O 60%, P 24%, Y 16%; shifts PO₄ groups"}, {"frequency_cm-1": 327, "symmetry": "B2g", "allowed_in": "Raman", "gruneisen_parameter": -0.23, "slope_cm-1_per_GPa": -0.5, "kinetic_energy_and_motion": "O 100%; bends PO₄ groups"}, {"frequency_cm-1": 334, "symmetry": "Eu", "allowed_in": "infrared", "gruneisen_parameter": 1.3, "slope_cm-1_per_GPa": 3.0, "kinetic_energy_and_motion": "O 94%; turns PO₄ groups"}, {"frequency_cm-1": 412, "symmetry": "A1u", "allowed_in": "neither Raman nor infrared", "gruneisen_parameter": 0.29, "slope_cm-1_per_GPa": 0.8, "kinetic_energy_and_motion": "O 100%; bends PO₄ groups"}, {"frequency_cm-1": 481, "symmetry": "A1g", "allowed_in": "Raman", "gruneisen_parameter": 0.28, "slope_cm-1_per_GPa": 0.9, "kinetic_energy_and_motion": "O 100%; bends PO₄ groups"}, {"frequency_cm-1": 513, "symmetry": "Eu", "allowed_in": "infrared", "gruneisen_parameter": 0.13, "slope_cm-1_per_GPa": 0.5, "kinetic_energy_and_motion": "O 72%, P 28%; bends PO₄ groups"}, {"frequency_cm-1": 550, "symmetry": "B2u", "allowed_in": "neither Raman nor infrared", "gruneisen_parameter": 0.52, "slope_cm-1_per_GPa": 2.0, "kinetic_energy_and_motion": "O 100%; bends PO₄ groups"}, {"frequency_cm-1": 572, "symmetry": "Eg", "allowed_in": "Raman", "gruneisen_parameter": 0.32, "slope_cm-1_per_GPa": 1.3, "kinetic_energy_and_motion": "O 78%, P 21%; bends PO₄ groups"}, {"frequency_cm-1": 629, "symmetry": "A2u", "allowed_in": "infrared", "gruneisen_parameter": 0.49, "slope_cm-1_per_GPa": 2.1, "kinetic_energy_and_motion": "O 66%, P 32%; bends PO₄ groups"}, {"frequency_cm-1": 650, "symmetry": "B1g", "allowed_in": "Raman", "gruneisen_parameter": 0.48, "slope_cm-1_per_GPa": 2.2, "kinetic_energy_and_motion": "O 71%, P 29%; bends PO₄ groups"}, {"frequency_cm-1": 981, "symmetry": "B2u", "allowed_in": "neither Raman nor infrared", "gruneisen_parameter": 0.84, "slope_cm-1_per_GPa": 5.7, "kinetic_energy_and_motion": "O 100%; stretches P–O symmetrically"}, {"frequency_cm-1": 988, "symmetry": "Eu", "allowed_in": "infrared", "gruneisen_parameter": 0.79, "slope_cm-1_per_GPa": 5.4, "kinetic_energy_and_motion": "O 59%, P 41%; stretches P–O antisymmetrically"}, {"frequency_cm-1": 994, "symmetry": "A1g", "allowed_in": "Raman", "gruneisen_parameter": 0.83, "slope_cm-1_per_GPa": 5.7, "kinetic_energy_and_motion": "O 100%; stretches P–O symmetrically"}, {"frequency_cm-1": 1019, "symmetry": "Eg", "allowed_in": "Raman", "gruneisen_parameter": 0.73, "slope_cm-1_per_GPa": 5.2, "kinetic_energy_and_motion": "O 59%, P 41%; stretches P–O antisymmetrically"}, {"frequency_cm-1": 1055, "symmetry": "B1g", "allowed_in": "Raman", "gruneisen_parameter": 0.76, "slope_cm-1_per_GPa": 5.5, "kinetic_energy_and_motion": "O 60%, P 40%; stretches P–O antisymmetrically"}, {"frequency_cm-1": 1057, "symmetry": "A2u", "allowed_in": "infrared", "gruneisen_parameter": 0.73, "slope_cm-1_per_GPa": 5.3, "kinetic_energy_and_motion": "O 55%, P 45%; stretches P–O antisymmetrically"}], "bulk_modulus_GPa": 145, "percent_change_of_axes_for_1_percent_of_volume": {"a": 0.42, "c": 0.16}}, "measured": ["The measured highest Raman-active phonon that isn't an LO mode is 1058 cm⁻¹, by Raman scattering (quoted by Errandonea et al., arXiv:1201.5249, 2012).", "A measured frequency includes anharmonicity, which a harmonic one leaves out, and a mode that the measurement doesn't see can lie higher.", "Measured: bulk modulus 149 GPa (zircon, 300 K, synchrotron powder XRD)."], "ground_state": {"method": "r²SCAN", "program": "dft", "energy_above_hull_meV_per_atom": 0, "magnetic_order": "none"}, "notes_on_the_results": {"notes": ["A separate calculation of its harmonic spectrum, by frozen waves, found no imaginary mode at its own wavevectors.", "The remaining notes are on the crystal's structure and ground state.", "Learned potentials relaxed some other structures of this formula and put them higher, and DFT didn't calculate them, so one may still be lower."]}, "run_times": {"this_property": ["r²SCAN relaxation in a fixed cell, 5 runs (12 atoms, 256 k-points): from 5 s (1 step) to 9 s (4 steps) on 16 vCPUs (AMD EPYC), summing to 32 s.", "r²SCAN DFPT Γ-point phonons with their ground state, 3 runs (12 atoms, 4×4×4 k-mesh): 11 to 13 s each on 16 vCPUs (AMD EPYC), summing to 36 s.", "Together these used 18 vCPU-minutes."]}}